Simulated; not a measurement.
{"formula": "RhSbO4", "space_group": "P2_1/c", "property": "effective masses", "method": {"name": "r²SCAN without spin–orbit coupling or phonons, as the bare bands' conductivity masses, averaged over each edge's carriers at 300 K", "program": "The DFT code and BoltzTraP2 26.3.1"}, "notes": ["A carrier's mass is the harmonic mean over directions.", "The distance to the next band is the least at one k-point, among the states within 0.1 eV of the edge.", "Coordinates of k are in the reciprocal axes of the conventional cell."], "caution": "Some of these results are doubtful; see the notes after them.", "values": {"electron_mass_mₑ": 0.99, "electron_masses_by_direction_mₑ": {"along b": 0.78, "at 3° from [10−1]": 0.87, "at 4° from [101]": 1.7}, "electron_density_of_states_mass_mₑ": 2.7, "effective_density_of_conduction_states_at_300_K_per_cm3": 1.1e+20, "conduction_bottom_at": "near k = (0.4, 0.28, −0.21)", "distance_to_the_next_conduction_band_eV": 0.4, "hole_mass_mₑ": 3.2, "hole_masses_by_direction_mₑ": {"along c": 2.0, "along b": 2.5, "normal to the bc plane": 34}, "hole_density_of_states_mass_mₑ": 5.7, "effective_density_of_valence_states_at_300_K_per_cm3": 3.4e+20, "valence_top_at": "near k = (0.19, 0, −0.01)", "distance_to_the_next_valence_band_eV": 0.58}, "structure": {"cell": {"a": 5.54, "b": 4.66, "c": 5.605, "beta": 111.96}, "sites": [["Rh", "2a", 0, 0, 0], ["Sb", "2d", 0.5, 0, 0.5], ["O", "4e", 0.1591, 0.1875, 0.3533], ["O", "4e", 0.3518, 0.6943, 0.6587]], "relaxed_in": "r²SCAN", "starting_structure": "a calculated one from the Alexandria database"}, "ground_state": {"method": "r²SCAN", "program": "dft", "energy_above_hull_meV_per_atom": 5, "magnetic_order": "none"}, "notes_on_the_results": {"notes": ["HSE06 puts the valence top at Γ, so the holes' masses may differ from these.", "The gap of these bands, 0.90 eV, is well under HSE06's with spin–orbit coupling, 2.41, but HSE06 can overstate the gaps of such compounds, so either may be the nearer.", "The remaining notes are on the crystal's structure and ground state.", "The crystal lies 5 meV per atom above another structure of this formula, one from the Materials Project in space group I4_1md.", "In our tests on compounds of Rh, Ir, Pd, Pt or Au with oxygen or a halogen, so narrow a gap in r²SCAN was typically 45 to 65% narrower than HSE06's, which may itself be too wide."], "on_the_method": {"known_error": "We have no test on bands as narrow as its holes', whose masses depend strongly on the functional, and whose real carriers often hop as small polarons."}}, "run_times": {"this_property": ["r²SCAN single point with band energies, 5 runs (12 atoms, 180 k-points): from 8 s (bands at 256 k-points) to 15 s (bands at 320 k-points) on 16 vCPUs (AMD EPYC), summing to 55 s.", "r²SCAN single point with band energies (12 atoms, 180 k-points, bands at 2 k-points): 10 s on 4 vCPUs (AMD EPYC).", "BoltzTraP2, band interpolation and Boltzmann transport (12 atoms, 4 bands, 627 irreducible k-points): 8 s on 4 vCPUs (Intel Xeon).", "Together these used 16 vCPU-minutes."]}}